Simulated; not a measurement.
{"formula": "Y3C", "space_group": "R-3m", "property": "magnetic ground state among collinear orders", "method": {"name": "r²SCAN", "program": "dft", "known_error": "On metals with no moment on V to Ni or in an f shell in our tests, it told rightly whether a magnet has a net moment or is an antiferromagnet in 4 of 7, gave moments to 7 of 18 that have no magnetic order, and made weak magnets' moments several times too large. Its competing phases and elements may have used any of our builds. Put on one zero, their energies agreed within 0.13 meV per atom in nine of ten, but about one magnetic run in fifty ended in another state."}, "notes": ["The moments are spins alone, and a site's is that within a sphere whose radius is about 0.4 of its atom's shortest bond.", "A label such as Y1 counts that element's sites, in the structure's order.", "The polarisation is averaged over about 0.1 eV.", "r²SCAN can give a metal moments that are too large, or that the real one lacks, and can choose the wrong order."], "caution": "Some of these results are doubtful; see the notes after them.", "values": {"magnetic_order": "ferromagnetic", "kind_of_order_is_decided_in_this_method": false, "net_moment_μB_per_formula_unit": 0.97, "magnetisation_T": 0.11, "site_moments_μB": {"Y1": 0.22, "Y2": 0.07}, "spin_polarisation_at_fermi_level_percent": 64, "list_of_orders_from_another_structure_or_filling": [{"order": "spins opposed in none of the Y1–Y1 pairs at 3.60 Å and half at 9.49 Å", "energy_meV_per_magnetic_atom": -64}, {"order": "parallel spins", "energy_meV_per_magnetic_atom": 0}, {"order": "spins opposed in 2/3 of the Y1–Y1 pairs at 3.60 Å and 2/3 at 9.49 Å", "energy_meV_per_magnetic_atom": 20}, {"order": "spins opposed in none of the Y1–Y1 pairs at 3.60 Å and all at 9.49 Å", "energy_meV_per_magnetic_atom": 24}]}, "structure": {"cell": {"a": 3.604, "c": 27.801}, "sites": [["Y", "3a", 0, 0, 0], ["Y", "6c", 0, 0, 0.2153], ["C", "3b", 0, 0, 0.5]], "relaxed_in": "r²SCAN", "starting_structure": "a calculated one from the Alexandria database"}, "ground_state": {"method": "r²SCAN", "program": "dft", "energy_above_hull_meV_per_atom": 56}, "notes_on_the_results": {"notes": ["Opposed spins lay about as low or lower in the rougher runs, and that order may not have been relaxed in the structure by which parallel spins then gained, so the kind of order isn't decided.", "By their coarse meshes of k-points, the list's energies can be several meV off.", "Another structure of this formula, one from Alexandria in space group Immm, lies 7 meV per atom below the crystal.", "This is the lowest state found from six collinear starts. The list's distances and energies, per magnetic atom, are from rougher runs with fewer k-points, on the structure to which parallel spins first relaxed. With the two compared states relaxed and with the full k-points, the best other state lies 10.4 meV per magnetic atom higher. Most of the moment lies outside the spheres of the atoms that count as magnetic, so these energies aren't couplings between those atoms' spins. The list leaves out further states, from +27 up. The atoms that count as magnetic here are 1/3 of the Y.", "Parallel spins gain 77 meV per magnetic atom by a distortion that changes the crystal's symmetry, to which an opposed order led, and the comparison allows for that.", "A distortion to a lower symmetry shifts atoms by up to 0.03 Å, which is averaged out in the structure that is given.", "The list is from before parallel spins gained 77 meV per magnetic atom, so its differences hold much of that gain, and aren't couplings of the spins."]}}